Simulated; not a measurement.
{"formula": "SrY2O4", "space_group": "Fd-3m", "property": "point defect", "of": {"defect": "Tb on Y's site"}, "method": {"name": "HSE06 supercell at one k-point, with the atoms held where r²SCAN left them after a search in PBEsol, and corrected for its size, with the 4f electrons of Tb held in the core, as many as Tb³⁺ has", "program": "VASP 6.6.1, with our DFT code for the band gap and the permittivities, and pydefect 0.10.1 for the correction", "known_error": "This sort of defect wasn't checked systematically, but donors' levels deeper than 0.1 eV were 0.3 eV from measured ones on average, and anion vacancies' 0.5 eV; any level at which the 4f shell of Tb gains or loses an electron is missing, and so is any charge that needs one."}, "notes": ["An electron that might trap itself beside it wasn't sought.", "The remaining notes are on the crystal's structure and ground state.", "The gap in r²SCAN is typically 20 to 30% too narrow, by our tests."], "caution": "Some of these results are doubtful; see the notes after them.", "values": {"stable_charges": null, "transition_levels": null}, "structure": {"origin_choice": 2, "cell": {"a": 9.78}, "sites": [["Sr", "8a", 0.125, 0.125, 0.125], ["Y", "16d", 0.5, 0.5, 0.5], ["O", "32e", 0.2669, 0.2669, 0.2669]], "relaxed_in": "r²SCAN", "starting_structure": "a calculated one from the Open Quantum Materials Database"}, "ground_state": {"method": "r²SCAN", "program": "our DFT code", "energy_above_hull_meV_per_atom": 26, "magnetic_order": "none"}, "notes_on_the_results": {"notes": ["Charges from +2 to −2 were calculated, in a supercell of 56 atoms whose images lie 9.8 Å apart. There, at one mean-value k-point, away from Γ, VASP relaxed 15 defect structures with PBEsol, and then, with r²SCAN, the best at each charge that the defect held. A relaxation stops, often at its first step in the second functional, once it is predicted to gain under 4 meV more in the first or 8 meV in the second, and that gain is counted. One that runs out of steps may have up to 50 meV left. The size correction (after Kumagai and Oba) uses a static permittivity of 13.0.", "VASP then ran HSE06 on two of the defect's structures and on the perfect cell, with the atoms held. Those are the states that were stable in r²SCAN or might become so, and the hybrid hasn't tested any other charge. The valence-band top is the perfect cell's highest level, moved by r²SCAN's step from its k-point to the true top, and the gap of 5.3 eV is HSE06's by our DFT code.", "Its levels in HSE06 aren't settled, since the study in r²SCAN, with self-interaction taken out, traps a hole on it, and the hybrid binds it less than that study does, and by under 0.6 eV if at all, on a structure from that study.", "Counting from the valence-band top, the study from r²SCAN's energies, in the same gap, has (+1/0) at 0.41 eV. That study's energy at a charge of +1 isn't plain r²SCAN's, whose self-interaction tends to spread a carrier. The trapped hole's energy is taken from its orbital, as calculated in the same structure without that carrier. Not all of that study's levels are settled.", "These further numbers aren't settled. By HSE06's own states, at +1 and 0, (+1/0) lies 0.01 eV above the valence-band top.", "The remaining notes are on the crystal's structure and ground state.", "The crystal lies 26 meV per atom above another structure of this formula, a measured one (COD 2002282) in space group Pnma."]}, "run_times": {"this_property": ["Our DFT code, r²SCAN single point (14 atoms, 4×4×4 k-mesh): 7 s on 4 vCPUs (AMD EPYC).", "Our DFT code, HSE06 single point with band energies (14 atoms, 3×3×3 k-mesh, bands at 1 k-point): 18 s on 16 vCPUs (AMD EPYC).", "Our DFT code, r²SCAN single point with band energies (14 atoms, 5×5×5 k-mesh, bands at 4 k-points): 9 s on 4 vCPUs (AMD EPYC).", "Our DFT code, r²SCAN DFPT Γ-point phonons, permittivity and Born charges with their ground state (14 atoms, 4×4×4 k-mesh, further k-points of its own for the field's response): 29 s on 16 vCPUs (AMD EPYC).", "pydefect, finite-size charge corrections, 18 runs: 2 to 4 s each on 4 vCPUs (Intel Xeon), summing to 40 s.", "Its runs, timed or not, include those on the perfect crystal, and the semilocal search for the defect's structures."]}}